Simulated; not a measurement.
{"series": "Binding of C₂H₈N₂, to give In(III) with n × ethylenediamine, at a net charge of +3", "what_changes": "the number of ligands, n", "about": "These values are gathered from the members' own records, and the series may have further members that aren't given here. A pair of members is compared in the methods that have both. The methods disagree on it if two put it in opposite orders, each by more than any stated margin, and it's otherwise too close to tell if one is within that margin. Signs are counted likewise. A percentage is null where the mean size is within the margin. Agreement between methods doesn't show that they're right.", "quantities": [{"quantity": "log₁₀ K of binding, with 12 outer waters", "methods_and_checks": ["Single points in def2-TZVPD and SMD water, with any CCSD(T) in a local approximation (DLPNO) and near its basis limit, on B3LYP-D4's structures and vibrations of the lowest forms that a learned potential proposed, at 25 °C. Any CCSD(T) has ωB97M-V's outer waters. All methods share their arrangements, which scatter by about 6 kJ/mol a solute, so small differences between members may be chance. Against 553 binding constants that were measured, or follow from measured constants, ωB97M-V's values with 12 outer waters were 2.5 powers of ten off on average (50% of their mean size), with a mean error of +1.8. The other methods' average misses were: PBE0-D3(BJ) 3.3, r²SCAN-D4 2.9, CCSD(T) 2.5 (on 131). Between like-charged cases that differ only in the ion or the ligand, the 2741 changes were off by 67% of their measured mean size, and 92% of the 1754 of a power of ten or more had the right sign. Within one oxidation state, the 2708 changes were off by 67% of their measured mean size, and 92% of the 1736 of a power of ten or more had the right sign. The check of ωB97M-V, whose marks were 2 powers of ten, 50% and 85%, was missed."], "members": [{"member": "n = 1", "note": "[In(H₂O)₆]³⁺ + C₂H₈N₂ ⇌ [In(C₂H₈N₂)(H₂O)₄]³⁺ + 2 H₂O. Its record lists a doubt.", "ωB97M-V": 12.8, "PBE0-D3(BJ)": 13.5, "r²SCAN-D4": 11.6, "CCSD(T)": 13.8}, {"member": "n = 2", "note": "[In(C₂H₈N₂)(H₂O)₄]³⁺ + C₂H₈N₂ ⇌ [In(C₂H₈N₂)₂(H₂O)₂]³⁺ + 2 H₂O. Its record lists a doubt.", "ωB97M-V": 11.0, "PBE0-D3(BJ)": 11.5, "r²SCAN-D4": 9.1, "CCSD(T)": 11.9}, {"member": "n = 3", "note": "[In(C₂H₈N₂)₂(H₂O)₂]³⁺ + C₂H₈N₂ ⇌ [In(C₂H₈N₂)₃]³⁺ + 2 H₂O. Its record lists a doubt.", "ωB97M-V": 6.0, "PBE0-D3(BJ)": 7.3, "r²SCAN-D4": 4.8}], "agreement": {"margin": 0.5, "all methods": {"on_each_member's_sign": {"agree": 3, "disagree": 0}, "on_each_pair's_order": {"agree": 3, "disagree": 0}}, "PBE0-D3(BJ) against ωB97M-V": {"on_each_member's_sign": {"agree": 3, "disagree": 0}, "on_each_pair's_order": {"agree": 3, "disagree": 0}, "mean_difference": 0.833, "mean_absolute_difference_as_percent_of_the_mean_size": 8.4, "mean_absolute_difference_in_changes_between_members_as_percent_of_their_mean_size": 11.8}, "r²SCAN-D4 against ωB97M-V": {"on_each_member's_sign": {"agree": 3, "disagree": 0}, "on_each_pair's_order": {"agree": 3, "disagree": 0}, "mean_difference": -1.43, "mean_absolute_difference_as_percent_of_the_mean_size": 14.4, "mean_absolute_difference_in_changes_between_members_as_percent_of_their_mean_size": 10.3}, "CCSD(T) against ωB97M-V": {"on_each_member's_sign": {"agree": 2, "disagree": 0}, "on_each_pair's_order": {"agree": 1, "disagree": 0}, "mean_difference": 0.95, "mean_absolute_difference_as_percent_of_the_mean_size": 8.0, "mean_absolute_difference_in_changes_between_members_as_percent_of_their_mean_size": 5.6}}}, {"quantity": "log₁₀ K of binding, with no outer waters", "methods_and_checks": ["Single points in def2-TZVPD and SMD water, with any CCSD(T) in a local approximation (DLPNO) and near its basis limit, on B3LYP-D4's structures and vibrations of the lowest forms that a learned potential proposed, at 25 °C. Each species' form was chosen by ωB97M-V, allowing for outer waters, and so needn't be its lowest without them, or in another method. Against 553 binding constants that were measured, or follow from measured constants, ωB97M-V's values with no outer waters were 9.3 powers of ten off on average (185% of their mean size), with a mean error of +9.3. The other methods' average misses were: PBE0-D3(BJ) 10.0, r²SCAN-D4 10.1, LC-ωPBE-D3(BJ) 10.4, CCSD(T) 9.1 (on 188). Between like-charged cases that differ only in the ion or the ligand, the 2741 changes were off by 121% of their measured mean size, and 93% of the 1754 of a power of ten or more had the right sign. Within one oxidation state, the 2708 changes were off by 120% of their measured mean size, and 93% of the 1736 of a power of ten or more had the right sign. The check of ωB97M-V, whose marks were 2 powers of ten, 50% and 85%, was missed."], "members": [{"member": "n = 1", "note": "[In(H₂O)₆]³⁺ + C₂H₈N₂ ⇌ [In(C₂H₈N₂)(H₂O)₄]³⁺ + 2 H₂O. Its record lists a doubt.", "ωB97M-V": 16.7, "PBE0-D3(BJ)": 18.3, "r²SCAN-D4": 16.8, "LC-ωPBE-D3(BJ)": 18.9, "CCSD(T)": 17.7}, {"member": "n = 2", "note": "[In(C₂H₈N₂)(H₂O)₄]³⁺ + C₂H₈N₂ ⇌ [In(C₂H₈N₂)₂(H₂O)₂]³⁺ + 2 H₂O. Its record lists a doubt.", "ωB97M-V": 15.1, "PBE0-D3(BJ)": 16.6, "r²SCAN-D4": 15.0, "LC-ωPBE-D3(BJ)": 17.4, "CCSD(T)": 16.0}, {"member": "n = 3", "note": "[In(C₂H₈N₂)₂(H₂O)₂]³⁺ + C₂H₈N₂ ⇌ [In(C₂H₈N₂)₃]³⁺ + 2 H₂O. Its record lists a doubt.", "ωB97M-V": 12.8, "PBE0-D3(BJ)": 14.1, "r²SCAN-D4": 12.5, "LC-ωPBE-D3(BJ)": 15.2}], "agreement": {"margin": 0.5, "all methods": {"on_each_member's_sign": {"agree": 3, "disagree": 0}, "on_each_pair's_order": {"agree": 3, "disagree": 0}}, "PBE0-D3(BJ) against ωB97M-V": {"on_each_member's_sign": {"agree": 3, "disagree": 0}, "on_each_pair's_order": {"agree": 3, "disagree": 0}, "mean_difference": 1.47, "mean_absolute_difference_as_percent_of_the_mean_size": 9.9, "mean_absolute_difference_in_changes_between_members_as_percent_of_their_mean_size": 7.7}, "r²SCAN-D4 against ωB97M-V": {"on_each_member's_sign": {"agree": 3, "disagree": 0}, "on_each_pair's_order": {"agree": 3, "disagree": 0}, "mean_difference": -0.1, "mean_absolute_difference_as_percent_of_the_mean_size": 1.1, "mean_absolute_difference_in_changes_between_members_as_percent_of_their_mean_size": 10.3}, "LC-ωPBE-D3(BJ) against ωB97M-V": {"on_each_member's_sign": {"agree": 3, "disagree": 0}, "on_each_pair's_order": {"agree": 3, "disagree": 0}, "mean_difference": 2.3, "mean_absolute_difference_as_percent_of_the_mean_size": 15.5, "mean_absolute_difference_in_changes_between_members_as_percent_of_their_mean_size": 5.1}, "CCSD(T) against ωB97M-V": {"on_each_member's_sign": {"agree": 2, "disagree": 0}, "on_each_pair's_order": {"agree": 1, "disagree": 0}, "mean_difference": 0.95, "mean_absolute_difference_as_percent_of_the_mean_size": 6.0, "mean_absolute_difference_in_changes_between_members_as_percent_of_their_mean_size": 6.2}}}, {"quantity": "the product's shortest bond from the centre to that ligand, in Å", "methods_and_checks": ["B3LYP-D4 in C-PCM water, with no outer waters. Each species' form was chosen by ωB97M-V, allowing for outer waters, and so needn't be its lowest without them, or in another method."], "members": [{"member": "n = 1", "note": "In [In(C₂H₈N₂)(H₂O)₄]³⁺.", "B3LYP-D4": 2.238}, {"member": "n = 2", "note": "In [In(C₂H₈N₂)₂(H₂O)₂]³⁺.", "B3LYP-D4": 2.252}, {"member": "n = 3", "note": "In [In(C₂H₈N₂)₃]³⁺.", "B3LYP-D4": 2.294}]}]}